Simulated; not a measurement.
{"formula": "C3H5N9O3", "space_group": "P2_1", "property": "orbital make-up of the electronic states", "method": {"name": "r²SCAN+rVV10, with Löwdin's projections of the states", "program": "our DFT code", "known_error": "In our tests on 61 crystals, our DFT code and VASP agreed within 0.05 eV on a centre and 1 point on a share nine times in ten, but another choice of orbitals often changes a share by 10 to 60% of itself, and typically moves a centre by 0.1 eV, or by 0.3 for an early metal's d and 0.7 for a metal's p."}, "notes": ["Our DFT code projects the states on free atoms' orbitals, made orthogonal by Löwdin's method, and our own script averages over energy, so counts and shares are approximate.", "A shell's centre is the mean energy of the middle 80% of its filled states, over all its element's atoms, and its marks are the means around their 10% and 90% points. Its count includes its share of the bonds, so a formally empty shell has one too.", "What a shell has below the lowest energy that is counted, as in the 2s bands of N, O and F, is left out, so its count can be short.", "Energies are from the valence-band top, and states are counted down to −12 eV. A shell may have gaps between its marks, so its centre is a mean and needn't be a level. Weight in a distant band can pull a mark far out, and the centre too.", "The shares of the highest filled and the lowest empty state are means over any states that are degenerate with them. Those within 0.3 eV can differ, since a flatter band nearby can outweigh that state.", "The rest of the states lies in shells that aren't named, such as most elements' outer s, or in no orbital, as between the atoms.", "The remaining notes are on the crystal's structure and ground state.", "In a crystal of molecules, the gap in r²SCAN+rVV10 was typically 35 to 45% narrower than by G₀W₀ in our tests."], "values": {"filled_shells": {"C 2p": {"electrons_per_atom": 2.4, "centre_eV": -4.92, "lower_mark_eV": -9.9, "upper_mark_eV": -0.5}, "H 1s": {"electrons_per_atom": 0.5, "centre_eV": -5.46, "lower_mark_eV": -9.0, "upper_mark_eV": -2.5}, "O 2p": {"electrons_per_atom": 4.6, "centre_eV": -2.31, "lower_mark_eV": -6.8, "upper_mark_eV": -0.1}, "N 2p": {"electrons_per_atom": 3.0, "centre_eV": -3.83, "lower_mark_eV": -9.4, "upper_mark_eV": -0.5}}, "shares_within_0.3_eV_of_the_valence_band_top_percent": {"O 2p": 61, "N 2p": 26, "C 2p": 7, "H 1s": 1, "the rest": 6}, "shares_within_0.3_eV_of_the_conduction_band_bottom_percent": {"N 2p": 47, "O 2p": 47, "C 2p": 3, "the rest": 3}, "shares_of_the_highest_filled_state_percent": {"O 2p": 70, "N 2p": 21, "C 2p": 4, "H 1s": 1, "the rest": 4}, "shares_of_the_lowest_empty_state_percent": {"N 2p": 47, "O 2p": 46, "C 2p": 3, "the rest": 3}}, "structure": {"cell": {"a": 6.232, "b": 4.868, "c": 12.835, "beta": 101.87}, "sites": [["C", "2a", 0.1464, 0, 0.2187], ["C", "2a", 0.2299, 0.2518, 0.4744], ["C", "2a", 0.3503, 0.0016, 0.176], ["H", "2a", 0.0128, 0.882, 0.9814], ["H", "2a", 0.0143, 0.1023, 0.1635], ["H", "2a", 0.0962, 0.791, 0.2324], ["H", "2a", 0.1473, 0.0948, 0.9295], ["H", "2a", 0.4267, 0.568, 0.1556], ["O", "2a", 0.0081, 0.0673, 0.9508], ["O", "2a", 0.2455, 0.4279, 0.6394], ["O", "2a", 0.4324, 0.0579, 0.6241], ["N", "2a", 0.0589, 0.3835, 0.3248], ["N", "2a", 0.0975, 0.4491, 0.4253], ["N", "2a", 0.1694, 0.1515, 0.3182], ["N", "2a", 0.2792, 0.0608, 0.4102], ["N", "2a", 0.309, 0.2449, 0.588], ["N", "2a", 0.3742, 0.364, 0.8883], ["N", "2a", 0.3718, 0.6299, 0.885], ["N", "2a", 0.453, 0.7813, 0.1492], ["N", "2a", 0.4577, 0.2214, 0.1544]], "relaxed_in": "r²SCAN+rVV10", "starting_structure": "a measured one from the Crystallography Open Database"}, "ground_state": {"method": "r²SCAN+rVV10", "program": "our DFT code", "energy_above_hull_meV_per_atom": 467, "magnetic_order": "none"}, "run_times": {"this_property": ["Our DFT code, r²SCAN+rVV10 single point with density of states (40 atoms, 60 k-points, 540-point k-mesh for the density of states): 99 s on 16 vCPUs (AMD EPYC)."]}}